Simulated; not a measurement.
{"formula": "Tl2Pt2O7", "space_group": "Fd-3m", "property": "Seebeck coefficient against doping and temperature", "of": {"carriers": "electrons"}, "method": {"name": "Boltzmann equation at a constant relaxation time, on HSE06's bands with spin–orbit coupling, as our own script fitted them to its levels and r²SCAN's", "program": "The DFT code and BoltzTraP2 26.3.1", "known_error": "In our tests on 16 doped crystals with gaps under 1 eV in r²SCAN, it missed 66 measured coefficients by 20 μV/K in the median, and nine in ten by under 70."}, "notes": ["BoltzTraP2 interpolated the bands from 30 k-points that symmetry leaves distinct, and misses further points near the edges by about 1 meV.", "Each mass is that of one parabolic band with as many electrons and the same conductivity or Seebeck coefficient.", "While one sign of carrier conducts, the coefficient depends on how the relaxation time changes with energy, and not on its length. The second set of values has scattering in proportion to the density of states, which in doped crystals missed measurements by more, nearly always falling short, and sometimes had the wrong sign.", "The highest power factor is sought among the dopings of 10¹⁷ to 10²¹ per cm³ that give the coefficient the carriers' own sign, and leave the Fermi level within 0.5 eV of the gap.", "Doping only moves the Fermi level in the static crystal's bands, which is crude at 10²¹ per cm³. Phonon drag and polarons are left out, and whether the crystal can be so doped or so heated isn't calculated.", "The remaining notes are on the crystal's structure and ground state.", "With spin–orbit coupling a gap in r²SCAN is usually too narrow, so it needn't be nearer the real one than the gap without."], "caution": "Some of these results are doubtful; see the notes after them.", "values": {"net_doping_per_cm3": [1e+18, 1e+19, 1e+20, 1e+21], "seebeck_coefficient_microvolt_per_K": {"300 K": [-390, -201, -64, null], "600 K": [-482, -287, -118, null], "900 K": [-538, -342, -161, null]}, "seebeck_coefficient_with_scattering_by_density_of_states_microvolt_per_K": {"300 K": [-337, -155, -35, null], "600 K": [-427, -234, -73, null], "900 K": [-479, -284, -107, null]}, "conductivity_over_relaxation_time_1e18_per_ohm_m_s": {"300 K": [0.06, 0.59, 5.3, null], "600 K": [0.056, 0.56, 5.1, null], "900 K": [0.052, 0.52, 4.9, null]}, "undoped_seebeck_coefficient_microvolt_per_K": {"900 K": -570}, "undoped_seebeck_coefficient_with_scattering_by_density_of_states_microvolt_per_K": {"900 K": -916}, "undoped_conductivity_over_relaxation_time_1e18_per_ohm_m_s": {"900 K": 0.00012}, "undoped_carriers_of_each_sign_per_cm3": {"900 K": 1900000000000000.0}, "fermi_level_above_the_conduction_band_bottom_eV": {"300 K": [-0.05, 0.02, 0.16, null], "600 K": [-0.16, -0.04, 0.14, null], "900 K": [-0.29, -0.11, 0.12, null]}, "conductivity_mass_in_electron_masses": {"300 K": [0.47, 0.47, 0.53, null], "600 K": [0.5, 0.51, 0.55, null], "900 K": [0.54, 0.54, 0.58, null]}, "seebeck_mass_in_electron_masses": {"300 K": [0.45, 0.45, 0.47, null], "600 K": [0.46, 0.46, 0.48, null], "900 K": [0.47, 0.47, 0.49, null]}, "highest_power_factor_over_relaxation_time_1e10_W_per_m_K2_s": {"300 K": 2.7, "600 K": 7.2, "900 K": 13}, "doping_at_that_power_factor_per_cm3": {"300 K": 3e+19, "600 K": 7e+19, "900 K": 1e+20}, "seebeck_coefficient_at_that_power_factor_microvolt_per_K": {"300 K": -135, "600 K": -137, "900 K": -139}, "gap_of_these_bands_eV": 1.7}, "structure": {"origin_choice": 2, "cell": {"a": 10.188}, "sites": [["Tl", "16c", 0, 0, 0], ["Pt", "16d", 0.5, 0.5, 0.5], ["O", "8a", 0.125, 0.125, 0.125], ["O", "48f", 0.4153, 0.125, 0.125]], "relaxed_in": "r²SCAN", "starting_structure": "a calculated one from the Materials Project"}, "ground_state": {"method": "r²SCAN", "program": "dft", "energy_above_hull_meV_per_atom": 0, "magnetic_order": "none"}, "notes_on_the_results": {"notes": ["The bands are r²SCAN's, corrected by a fit to HSE06's own levels at 29 k-points. Near the edges the fit misses a point that is left out of it by about 1 meV, on average.", "The bands have a gap of 1.70 eV, against a gap of 0.85 eV in r²SCAN with spin–orbit coupling.", "Within 0.3 eV of their bottom, the conduction bands have minima at Γ (one valley).", "The undoped values hang on the gap, and the coefficient above all on the assumption that electrons and holes have the same relaxation time. At 900 K they hold only for a perfect crystal, since a real one's defects can outnumber so few carriers. At 900 K the coefficient can be tens of μV/K off, since the sums count no state over 18 kT from the Fermi level. At 300 and 600 K the gap is too wide for the sums to give them.", "A null Seebeck coefficient at one doping is where the Fermi level would lie over 0.5 eV beyond the gap, which wasn't calculated.", "The remaining notes are on the crystal's structure and ground state.", "In our tests on compounds of Rh, Ir, Pd, Pt or Au with oxygen or a halogen, so narrow a gap in r²SCAN was typically 45 to 65% narrower than HSE06's, which may itself be too wide."]}, "run_times": {"this_property": ["r²SCAN+SOC single point with band energies, 5 runs (22 atoms, 4×4×4 k-mesh): from 8 s (bands at 3 k-points) to 20 s (bands at 34 k-points) on 16 vCPUs (AMD EPYC), summing to 61 s.", "Gaussian-process model of a hybrid's correction to the bands, 3 runs: 1 s each on 4 vCPUs (AMD EPYC), summing to 3 s.", "HSE06+SOC single point with band energies, 3 runs (22 atoms, 16 k-points, light settings): from 51 s to 60 s (both of those: bands at 9 k-points) on 32 vCPUs (AMD EPYC), summing to 2.8 min.", "BoltzTraP2, band interpolation and Boltzmann transport (22 atoms, 8 bands, 30 irreducible k-points): 4 s on 4 vCPUs (AMD EPYC).", "BoltzTraP2, band interpolation and search for valleys (22 atoms, 8 bands, 30 irreducible k-points): 2 s on 4 vCPUs (AMD EPYC).", "Together these used 1.8 vCPU-hours."]}}